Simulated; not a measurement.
{"formula": "Bi3GaS6", "space_group": "Cmc2_1", "property": "point defect", "of": {"defect": "interstitial H"}, "method": {"name": "DD-RSH-CAM supercell at one k-point, with the atoms held where r²SCAN+rVV10 left them after a search in PBEsol, and corrected for its size", "program": "VASP 6.6.1, with our DFT code for the band gap and the permittivities, and pydefect 0.10.1 for the correction", "known_error": "Hydrogen's levels were 0.13 eV from measured ones on average in eight semiconductors."}, "notes": ["Charges from +1 to −1 were calculated, in a supercell of 60 atoms whose images lie 10.9 Å apart. There, at one mean-value k-point, away from Γ, VASP relaxed eleven defect structures with PBEsol, and then, with r²SCAN+rVV10, the best at each charge that the defect held. A relaxation stops, often at its first step in the second functional, once it is predicted to gain under 4 meV more in the first or 8 meV in the second, and that gain is counted. One that runs out of steps may have up to 50 meV left. The size correction (after Kumagai and Oba) uses a static permittivity of 40 to 90 by axis.", "Only its likeliest places were calculated, so a lower one may have been missed. Only the nearest neighbours are listed, so longer bonds may be left out.", "The remaining notes are on the crystal's structure and ground state.", "Without spin–orbit coupling, the gap in r²SCAN+rVV10 of a compound of Pb, Bi or Po can be far wider than the real one, as it is in PbTe and Bi₂Te₃.", "With spin–orbit coupling a gap in r²SCAN+rVV10 is usually too narrow, so it needn't be nearer the real one than the gap without."], "structure": {"cell": {"a": 10.984, "b": 13.597, "c": 6.538}, "sites": [["Bi", "4a", 0, 0.1019, 0], ["Bi", "8b", 0.1861, 0.3959, 0.0706], ["Ga", "4a", 0, 0.3022, 0.6146], ["S", "4a", 0, 0.2798, 0.2744], ["S", "4a", 0, 0.4553, 0.7572], ["S", "8b", 0.1608, 0.028, 0.2877], ["S", "8b", 0.1639, 0.2353, 0.7826]], "relaxed_in": "r²SCAN+rVV10", "starting_structure": "a calculated one from the Alexandria database"}, "values": {"host_band_gap_eV": 2.12, "stable_charges": [1, -1], "transition_levels": [{"charges": "+1/-1", "above_valence_band_eV": 1.75, "below_conduction_band_eV": 0.37}]}, "ground_state": {"method": "r²SCAN+rVV10", "program": "our DFT code", "energy_above_hull_meV_per_atom": 34, "magnetic_order": "none"}, "notes_on_the_results": {"notes": ["VASP then ran DD-RSH-CAM on two of the defect's structures and on the perfect cell, with the atoms held. Those are the states that were stable in r²SCAN or might become so, and the hybrid hasn't tested any other charge. The valence-band top is the perfect cell's highest level, moved by r²SCAN's step from its k-point to the true top, and the gap of 2.1 eV is DD-RSH-CAM's by our DFT code. These values leave out spin–orbit coupling, which narrows the ground state's gap by 0.51 eV. DD-RSH-CAM's share of exact exchange falls from 100% at short range to 9% at long range, which is the inverse of the crystal's electronic permittivity, and is half way between at 0.4 Å.", "As the Fermi level rises through the gap, the defect's charge goes from +1 to −1. (+1/−1) lies 1.75 eV above the valence-band top and 0.37 eV below the conduction-band bottom. It takes more than one electron at once (negative U), and there the charge 0 lies 0.36 eV higher by a hydrogen-like estimate.", "Counting from the valence-band top, the study from r²SCAN+rVV10's energies, in HSE06's gap of 2.1 eV, has (+1/−1) at 1.65 eV. That puts (+1/−1) 0.50 eV below HSE06's conduction-band bottom.", "At a charge of +1, it has 1 S at 1.34 Å. At a charge of −1, it has 1 Bi at 1.87 Å, and one Bi atom has moved 0.7 Å towards it."]}, "run_times": {"this_property": ["Our DFT code, r²SCAN DFPT permittivity and Born charges with their ground state (20 atoms, 36 k-points, further k-points of its own for the field's response): 52 s on 16 vCPUs (AMD EPYC).", "Our DFT code, RPA@r²SCAN dielectric matrix at one q-point with its ground state (20 atoms, 2 k-points, 2,037 empty bands, 150 eV screening cutoff): 2.1 min on 16 vCPUs (Intel Xeon).", "Our DFT code, DD-RSH-CAM single point (20 atoms, 36 k-points): 2.8 min on 32 vCPUs (Intel Xeon).", "Our DFT code, DD-RSH-CAM's screened stand-in single point with band energies (20 atoms, 36 k-points, bands at 6 k-points): 3.1 min on 32 vCPUs (Intel Xeon).", "Our DFT code, r²SCAN single point, 2 runs (20 atoms): 16 s (24 k-points) and 53 s (90 k-points) on 4 vCPUs (AMD EPYC).", "Our DFT code, r²SCAN single point with band energies, 2 runs (20 atoms, 24 k-points): 20 s (bands at 36 k-points) and 21 s (bands at 50 k-points) on 16 vCPUs (AMD EPYC).", "Our DFT code, r²SCAN single point with band energies (20 atoms, 24 k-points, bands at 7 k-points): 23 s on 4 vCPUs (AMD EPYC).", "Our DFT code, HSE06 single point with band energies (20 atoms, 36 k-points, bands at 6 k-points): 2.6 min on 32 vCPUs (Intel Xeon).", "Our DFT code, r²SCAN single point with band energies (20 atoms, 54 k-points, bands at 4 k-points): 37 s on 4 vCPUs (Intel Xeon).", "Our DFT code, r²SCAN DFPT Γ-point phonons, permittivity and Born charges with their ground state (20 atoms, 36 k-points, further k-points of its own for the field's response): 2.5 min on 16 vCPUs (Intel Xeon).", "Our DFT code, r²SCAN DFPT Γ-point phonons with their ground state (20 atoms, 120 k-points): 8.0 min on 16 vCPUs (Intel Xeon).", "pydefect, finite-size charge corrections, 13 runs: 2 to 3 s each on 4 vCPUs, summing to 27 s.", "Its runs, timed or not, include those on the perfect crystal, and the semilocal search for the defect's structures."]}}